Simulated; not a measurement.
{"formula": "VO2", "space_group": "Pnma", "property": "orbital make-up of the electronic states", "method": {"name": "r²SCAN+U (U = 1 eV on V), with Löwdin's projections of the states", "program": "our DFT code", "known_error": "In our tests on eleven compounds of Cr to Ni, VASP's U, which acts on other orbitals than our DFT code's, gave the d states 1 to 9 points more of the valence edge, in one made the lowest empty state another band's, and moved the d states' centre up by up to 0.4 eV and the anion's p down by up to 0.6 in the five where those were compared, while another choice of orbitals often changes a share by 10 to 60% of itself."}, "notes": ["Our DFT code projects the states on free atoms' orbitals, made orthogonal by Löwdin's method, and our own script averages over energy, so counts and shares are approximate.", "A shell's centre is the mean energy of the middle 80% of its filled states, over all its element's atoms, and its marks are the means around their 10% and 90% points. Its count includes its share of the bonds, so a formally empty shell has one too.", "What a shell has below the lowest energy that is counted, as in the 2s bands of N, O and F, is left out, so its count can be short.", "Energies are from the valence-band top, and states are counted down to −12 eV. A shell may have gaps between its marks, so its centre is a mean and needn't be a level. Weight in a distant band can pull a mark far out, and the centre too.", "The U lowers the filled states of the shell that it acts on and raises the empty ones, so these figures depend on its size.", "The shares of the highest filled and the lowest empty state are means over any states that are degenerate with them. Those within 0.3 eV can differ, since a flatter band nearby can outweigh that state.", "The rest of the states lies in shells that aren't named, such as most elements' outer s, or in no orbital, as between the atoms. Most metals' empty p shells aren't projected on, so their neighbours' counts and shares take in part of that weight.", "The remaining notes are on the crystal's structure and ground state.", "A real form can lie above another if it is made at high pressure or temperature. DFT can also misrank two forms, as r²SCAN puts rutile above anatase, and hcp Co above bcc.", "r²SCAN+U can choose the wrong magnetic order, or give one to a crystal that really has none.", "A U can give moments to a compound with one d electron that really has none, as it does the metal SrVO₃, and VO₂, whose ions really pair."], "caution": "The crystal's structure or ground state is in some doubt; see the notes after the results.", "structure": {"cell": {"a": 9.178, "b": 3.014, "c": 4.659}, "sites": [["V", "4c", 0.1357, 0.25, 0.0287], ["O", "4c", 0.2747, 0.25, 0.714], ["O", "4c", 0.4623, 0.25, 0.3032]], "relaxed_in": "r²SCAN+U (U = 1 eV on V)", "starting_structure": "a calculated one from the Alexandria database"}, "values": {"filled_shells": {"V 3d": {"electrons_per_atom": 2.9, "centre_eV": -3.44, "lower_mark_eV": -5.9, "upper_mark_eV": -0.3}, "O 2p": {"electrons_per_atom": 4.8, "centre_eV": -3.8, "lower_mark_eV": -5.8, "upper_mark_eV": -1.9}}, "shares_within_0.3_eV_of_the_valence_band_top_percent": {"V 3d": 72, "O 2p": 25, "the rest": 2}, "shares_within_0.3_eV_of_the_conduction_band_bottom_percent": {"V 3d": 91, "O 2p": 8, "the rest": 1}, "shares_of_the_highest_filled_state_percent": {"V 3d": 66, "O 2p": 32, "the rest": 1}, "shares_of_the_lowest_empty_state_percent": {"V 3d": 98, "O 2p": 2}, "other_spins_edge_below_the_valence_band_top_eV": 1.33, "other_spins_edge_above_the_conduction_band_bottom_eV": 0.83, "top_and_bottom_have_opposite_spins": false}, "ground_state": {"method": "r²SCAN+U", "program": "our DFT code", "energy_above_hull_meV_per_atom": 55, "magnetic_order": "ferromagnetic"}, "notes_on_the_results": {"notes": ["The remaining notes are on the crystal's structure and ground state.", "The crystal lies 55 meV per atom above another structure of this formula, one from our own calculations in space group P2_1/c.", "Another structure of this formula, a measured one (COD 3000344) in space group P2_1/c, lies 46 meV per atom below the crystal.", "The electrons with a U may settle in several states, and this is the lowest that a search found in this cell."]}, "run_times": {"this_property": ["Our DFT code, r²SCAN+U single point with density of states (12 atoms, 280 k-points, 1,296-point k-mesh for the density of states, spin-polarised): 29 s on 16 vCPUs (AMD EPYC)."]}}